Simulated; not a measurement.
{"formula": "NaPb2NpTe4", "space_group": "P2/m", "property": "magnetic ground state among collinear orders", "method": {"name": "r²SCAN+rVV10", "program": "dft", "known_error": "On compounds of Ce, Yb and the actinides in our tests, it told rightly whether a magnet has a net moment or is an antiferromagnet in 29 of 41, and gave moments to 30 of 43 that have no magnetic order."}, "notes": ["The moments are spins alone, and a site's is that within a sphere whose radius is about 0.4 of its atom's shortest bond.", "The values with spin–orbit coupling rest on a further run, with no atom moved and the spins started along c. All the others leave it out. A small change in an actinide's spin doesn't show that the coupling matters little.", "A partly filled 5f shell has several states in r²SCAN, and a calculation can end in one that is up to 0.1 eV per atom above the lowest, with another gap and another ranking of the magnetic orders.", "The moments on neptunium are the spins alone, without the orbital moment, which opposes the spin and is usually as large or larger. The real moments on neptunium, and their order, may be quite different, or they may vanish.", "The ground state's two gaps alone don't show whether spin–orbit coupling has inverted the bands.", "With moments on an open 5f shell, the gap in r²SCAN+rVV10 was typically one to two thirds of HSE06's in our tests, both without spin–orbit coupling, which may narrow them.", "With spin–orbit coupling a gap in r²SCAN+rVV10 is usually too narrow, unless the bands are inverted, so it needn't be nearer the real one than the gap without."], "caution": "Some of these results are doubtful; see the notes after them.", "structure": {"cell": {"a": 7.822, "b": 4.551, "c": 7.935, "beta": 108.93}, "sites": [["Na", "1a", 0, 0, 0], ["Pb", "1f", 0, 0.5, 0.5], ["Pb", "1g", 0.5, 0, 0.5], ["Np", "1e", 0.5, 0.5, 0], ["Te", "2m", 0.2556, 0, 0.7586], ["Te", "2n", 0.2531, 0.5, 0.2432]], "relaxed_in": "r²SCAN+rVV10", "starting_structure": "a calculated one from the Alexandria database"}, "values": {"magnetic_order": "antiferromagnetic", "kind_of_order_is_decided_in_this_method": true, "net_moment_μB_per_formula_unit": 0.0, "site_moments_μB": {"Np": [3.85, -3.85]}, "with_spin_orbit": {"sizes_of_spin_moments_μB": {"Np": 3.71}}, "without_it_on_the_same_k_points": {"sizes_of_spin_moments_μB": {"Np": 3.85}}, "list_of_orders": [{"order": "the ground state's order (spins opposed in all of the Np–Np pairs at 4.55 Å, all at 7.85 Å and none at 7.91 Å)", "energy_meV_per_magnetic_atom": -208}, {"order": "spins opposed in all of the Np–Np pairs at 4.55 Å, none at 7.85 Å and none at 7.91 Å", "energy_meV_per_magnetic_atom": -13.3}, {"order": "spins opposed in none of the Np–Np pairs at 4.55 Å, all at 7.85 Å and none at 7.91 Å", "energy_meV_per_magnetic_atom": -11.0}, {"order": "parallel spins", "energy_meV_per_magnetic_atom": 0}]}, "ground_state": {"method": "r²SCAN+rVV10", "program": "dft", "energy_above_hull_meV_per_atom": 34}, "notes_on_the_results": {"notes": ["By their coarse meshes of k-points, the list's energies can be several meV off.", "Spins are opposed in all of the Np–Np pairs at 4.55 Å. The spins form alternating (110) layers, 3.9 Å apart.", "This is the lowest state found from eight collinear starts. The list's distances and energies, per Np, are from rougher runs with fewer k-points, on the structure relaxed from parallel spins. With the two compared states relaxed and with the full k-points, this state lies 18.4 meV per Np below parallel spins. The list leaves out further states, from +0.3 up.", "The list's differences are far larger than the final runs', so its states probably have other fillings of the orbitals, and those differences aren't couplings of the spins."]}}